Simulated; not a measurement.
{"formula": "LiNbO2", "space_group": "P6_3/mmc", "property": "point defect", "of": {"defect": "interstitial H"}, "method": {"name": "DD-RSH-CAM supercell at one k-point, with the atoms held where r²SCAN left them after a search in PBEsol, and corrected for its size", "program": "VASP 6.6.1, with our DFT code for the band gap and the permittivities, and pydefect 0.10.1 for the correction", "known_error": "Hydrogen's levels were 0.13 eV from measured ones on average in eight semiconductors."}, "notes": ["Charges from +1 to −1 were calculated, in a supercell of 96 atoms whose images lie 10.1 Å apart. There, at one mean-value k-point, away from Γ, VASP relaxed 13 defect structures with PBEsol, and then, with r²SCAN, the best at each charge that the defect held. A relaxation stops, often at its first step in the second functional, once it is predicted to gain under 4 meV more in the first or 8 meV in the second, and that gain is counted. One that runs out of steps may have up to 50 meV left. The size correction (after Kumagai and Oba) uses a static permittivity of 8.8 to 17.8 by axis.", "VASP then ran DD-RSH-CAM on three of the defect's structures and on the perfect cell, with the atoms held. Those are the states that were stable in r²SCAN or might become so, and the hybrid hasn't tested any other charge. The valence-band top is the perfect cell's highest level, moved by r²SCAN's step from its k-point to the true top, and the gap of 2.6 eV is DD-RSH-CAM's by our DFT code. DD-RSH-CAM's share of exact exchange falls from 100% at short range to 12% at long range, which is the inverse of the crystal's electronic permittivity, and is half way between at 0.3 Å. Where a band edge is made of d levels whose shell isn't full, DD-RSH-CAM's gap can be far too wide: by 1 to 3 eV in the monoxides from MnO to NiO (Liu et al., 2020, J. Phys.: Condens. Matter 32, 015502). In our tests it is 0.7 eV too wide in TiO₂, whose shell is empty, and in LiCoO₂, whose cobalt has no moment, it is 6.5 eV where HSE06 gives 4.2.", "Only its likeliest places were calculated, so a lower one may have been missed. Only the nearest neighbours are listed, so longer bonds may be left out.", "The remaining notes are on the crystal's structure and ground state.", "The gap in r²SCAN is typically 20 to 30% too narrow, by our tests."], "caution": "Some of these results are doubtful; see the notes after them.", "structure": {"cell": {"a": 2.903, "c": 10.436}, "sites": [["Li", "2a", 0, 0, 0], ["Nb", "2c", "1/3", "2/3", 0.25], ["O", "4f", "1/3", "2/3", 0.6232]], "relaxed_in": "r²SCAN", "starting_structure": "a measured one from the Crystallography Open Database"}, "values": {"host_band_gap_eV": 2.58, "stable_charges": [1, 0, -1], "transition_levels": [{"charges": "+1/0", "above_valence_band_eV": 1.82, "below_conduction_band_eV": 0.76}, {"charges": "0/-1", "above_valence_band_eV": 2.03, "below_conduction_band_eV": 0.55}]}, "ground_state": {"method": "r²SCAN", "program": "our DFT code", "energy_above_hull_meV_per_atom": 0, "magnetic_order": "none"}, "notes_on_the_results": {"notes": ["As the Fermi level rises through the gap, the defect's charge goes from +1 to 0, then −1. (+1/0) lies 1.82 eV above the valence-band top and 0.76 eV below the conduction-band bottom. (0/−1) lies 2.03 eV above the valence-band top and 0.55 eV below the conduction-band bottom.", "Counting from the valence-band top, the study from r²SCAN's energies, in HSE06's gap of 2.4 eV, has (+1/0) at 1.50 eV; (0/−1) at 2.06 eV. That puts (+1/0) 0.90 eV and (0/−1) 0.35 eV below HSE06's conduction-band bottom.", "At a charge of +1, it has 3 Nb at 1.75 Å. At a charge of 0, with one unpaired electron and 64% of the atoms' spin on two Nb, it has 3 Nb at 1.75 Å and 2 O at 2.13 Å. At a charge of −1, it has 3 Li at 1.78 to 1.85 Å, 1 Nb at 1.78 Å and 4 O at 2.00 to 2.07 Å.", "The charge 0 is stable by only 0.10 eV, which is within this method's error, so it may not be stable at all."]}, "run_times": {"this_property": ["Our DFT code, r²SCAN DFPT permittivity and Born charges with their ground state (8 atoms, 243 k-points, 400-point k-mesh for the field's response in a reduced basis): 2.2 min on 4 vCPUs (Intel Xeon).", "Our DFT code, RPA@r²SCAN dielectric matrix at one q-point with its ground state (8 atoms, 9 k-points, 684 empty bands, 150 eV screening cutoff): 5 s on 4 vCPUs (AMD EPYC).", "Our DFT code, DD-RSH-CAM single point (8 atoms, 192 k-points): 10 s on 16 vCPUs (AMD EPYC).", "Our DFT code, DD-RSH-CAM's screened stand-in single point with band energies (8 atoms, 192 k-points, bands at 2 k-points): 25 s on 16 vCPUs (AMD EPYC).", "Our DFT code, r²SCAN single point (8 atoms, 192 k-points): 3 s on 4 vCPUs (Intel Xeon).", "Our DFT code, HSE06 single point with band energies (8 atoms, 192 k-points, bands at 2 k-points): 14 s on 16 vCPUs (AMD EPYC).", "Our DFT code, r²SCAN single point with band energies (8 atoms, 300 k-points, bands at 4 k-points): 3 s on 4 vCPUs (Intel Xeon).", "Our DFT code, r²SCAN DFPT Γ-point phonons, permittivity and Born charges with their ground state (8 atoms, 243 k-points, 400-point k-mesh for the field's response in a reduced basis): 27 s on 16 vCPUs (AMD EPYC).", "pydefect, finite-size charge corrections, 15 runs: 2 to 3 s each on 4 vCPUs (Intel Xeon), summing to 32 s.", "Its runs, timed or not, include those on the perfect crystal, and the semilocal search for the defect's structures."]}}